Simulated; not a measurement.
{"formula": "CdPdF4", "space_group": "I4/mcm", "property": "Bader charges", "method": {"name": "r²SCAN, with Bader's analysis of the density", "program": "our DFT code", "known_error": "In our tests on over 100 crystals, our DFT code's and VASP's mean charges of an element differed by 0.01 e in the median, and by about 0.3 e at most, in perchlorates, where our DFT code's match a calculation with all the electrons."}, "notes": ["A Bader charge is not an oxidation state: in a salt it's usually smaller, and in an alloy it also counts how the atoms share the space.", "Our own script averages the atoms' charges, and gives any maximum of the density on a bond between two like atoms of a non-metal or metalloid to those atoms.", "The remaining notes are on the crystal's structure and ground state.", "In our tests on compounds of Rh, Ir, Pd, Pt or Au with oxygen or a halogen, the gap in r²SCAN was typically 30 to 50% narrower than HSE06's, which may itself be too wide."], "values": {"mean_charges_e": {"Cd": 1.56, "Pd": 1.17, "F": -0.68}, "mean_basin_volumes_Å3": {"Cd": 13.6, "Pd": 16.2, "F": 12.2}}, "structure": {"cell": {"a": 5.459, "c": 10.535}, "sites": [["Cd", "4a", 0, 0, 0.25], ["Pd", "4d", 0, 0.5, 0], ["F", "16l", 0.1786, 0.6786, 0.1363]], "relaxed_in": "r²SCAN", "starting_structure": "a calculated one from the Open Quantum Materials Database"}, "ground_state": {"method": "r²SCAN", "program": "our DFT code", "energy_above_hull_meV_per_atom": 25, "magnetic_order": "none"}, "run_times": {"this_property": ["Our DFT code, r²SCAN single point with Bader charges (12 atoms, 245 k-points): 10 s on 4 vCPUs (AMD EPYC)."]}}